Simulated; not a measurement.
{"formula": "Sr4O(SeO3)Se2", "space_group": "Pm", "property": "infrared spectrum", "method": {"name": "r²SCAN, from the harmonic vibrations at Γ and the Born charges", "program": "dft", "known_error": "In our tests of r²SCAN on 200 measured infrared and Raman lines of 41 crystals, half of the frequencies were within 1.6% and nine in ten within 7%, soft ones worst, but no intensity was compared with a measurement."}, "notes": ["By symmetry, the optical modes are 17A′ + 13A″, seen in both Raman and infrared spectra.", "Only a few kinds of bond are examined in naming a mode's motion, so it may also stretch others.", "The lines are at their harmonic, transverse frequencies. Stability away from Γ wasn't calculated. Intensities are areas, averaged over directions and for a mole of the formula as it's written. A relative one has the largest as 100. Brackets give the direction of the field that is absorbed. Only the main shares of the kinetic energy are given.", "The remaining notes are on the crystal's structure and ground state.", "The gap in r²SCAN is typically 20 to 30% too narrow, by our tests."], "structure": {"cell": {"a": 4.202, "b": 9.215, "c": 6.625, "beta": 108.35}, "sites": [["Sr", "1a", 0, 0, 0], ["Sr", "1b", 0.0506, 0.5, 0.0975], ["Sr", "2c", 0.7482, 0.2758, 0.4988], ["O", "1a", 0.8819, 0, 0.5886], ["O", "1b", 0.6701, 0.5, 0.332], ["O", "2c", 0.1809, 0.1422, 0.3557], ["Se", "1a", 0.2561, 0, 0.5379], ["Se", "2c", 0.4516, 0.2586, 0.8931]], "relaxed_in": "r²SCAN", "starting_structure": "a calculated one from the Alexandria database"}, "values": {"infrared_active_lines": 30, "strongest_line_cm-1": 661, "its_intensity_km_per_mol": 899, "total_intensity_km_per_mol": 5472, "highest_polar_longitudinal_frequency_cm-1": 732, "lines": [{"frequency_cm-1": 63, "symmetry": "A″ (∥ b)", "relative_intensity": 0, "raman_active": true, "kinetic_energy": "Sr 64%, Se 31%"}, {"frequency_cm-1": 69, "symmetry": "A′ (⊥ b)", "relative_intensity": 3, "raman_active": true, "kinetic_energy": "Sr 90%"}, {"frequency_cm-1": 75, "symmetry": "A″ (∥ b)", "relative_intensity": 0, "raman_active": true, "kinetic_energy": "Se 61%, Sr 35%"}, {"frequency_cm-1": 78, "symmetry": "A′ (⊥ b)", "relative_intensity": 7, "raman_active": true, "kinetic_energy": "Sr 65%, Se 28%"}, {"frequency_cm-1": 85, "symmetry": "A′ (⊥ b)", "relative_intensity": 5, "raman_active": true, "kinetic_energy": "Sr 80%"}, {"frequency_cm-1": 87, "symmetry": "A″ (∥ b)", "relative_intensity": 8, "raman_active": true, "kinetic_energy": "Se 62%, Sr 37%"}, {"frequency_cm-1": 106, "symmetry": "A″ (∥ b)", "relative_intensity": 0, "raman_active": true, "kinetic_energy": "Sr 65%, Se 29%"}, {"frequency_cm-1": 107, "symmetry": "A′ (⊥ b)", "relative_intensity": 14, "raman_active": true, "kinetic_energy": "Se 68%, Sr 27%"}, {"frequency_cm-1": 109, "symmetry": "A′ (⊥ b)", "relative_intensity": 8, "raman_active": true, "kinetic_energy": "Se 66%, Sr 31%"}, {"frequency_cm-1": 112, "symmetry": "A″ (∥ b)", "relative_intensity": 5, "raman_active": true, "kinetic_energy": "Sr 58%, Se 40%"}, {"frequency_cm-1": 116, "symmetry": "A″ (∥ b)", "relative_intensity": 5, "raman_active": true, "kinetic_energy": "Sr 81%, Se 16%"}, {"frequency_cm-1": 124, "symmetry": "A′ (⊥ b)", "relative_intensity": 18, "raman_active": true, "kinetic_energy": "Se 52%, Sr 45%"}, {"frequency_cm-1": 126, "symmetry": "A″ (∥ b)", "relative_intensity": 12, "raman_active": true, "kinetic_energy": "Se 58%, Sr 41%"}, {"frequency_cm-1": 129, "symmetry": "A′ (⊥ b)", "relative_intensity": 9, "raman_active": true, "kinetic_energy": "Sr 48%, Se 47%"}, {"frequency_cm-1": 131, "symmetry": "A′ (⊥ b)", "relative_intensity": 31, "raman_active": true, "kinetic_energy": "O 83%"}, {"frequency_cm-1": 154, "symmetry": "A′ (⊥ b)", "relative_intensity": 19, "raman_active": true, "kinetic_energy": "Se 41%, Sr 40%, O 19%"}, {"frequency_cm-1": 181, "symmetry": "A″ (∥ b)", "relative_intensity": 1, "raman_active": true, "kinetic_energy": "Sr 48%, Se 38%"}, {"frequency_cm-1": 182, "symmetry": "A′ (⊥ b)", "relative_intensity": 6, "raman_active": true, "kinetic_energy": "Sr 54%, Se 33%"}, {"frequency_cm-1": 198, "symmetry": "A′ (⊥ b)", "relative_intensity": 3, "raman_active": true, "kinetic_energy": "Sr 86%"}, {"frequency_cm-1": 244, "symmetry": "A′ (⊥ b)", "relative_intensity": 9, "raman_active": true, "kinetic_energy": "O 90%", "motion": "turns SeO₃ groups"}, {"frequency_cm-1": 247, "symmetry": "A″ (∥ b)", "relative_intensity": 2, "raman_active": true, "kinetic_energy": "O 93%", "motion": "turns SeO₃ groups"}, {"frequency_cm-1": 278, "symmetry": "A″ (∥ b)", "relative_intensity": 13, "raman_active": true, "kinetic_energy": "O 92%", "motion": "turns SeO₃ groups"}, {"frequency_cm-1": 327, "symmetry": "A′ (⊥ b)", "relative_intensity": 54, "raman_active": true, "kinetic_energy": "O 89%"}, {"frequency_cm-1": 392, "symmetry": "A″ (∥ b)", "relative_intensity": 62, "raman_active": true, "kinetic_energy": "O 92%", "motion": "bends SeO₃ groups"}, {"frequency_cm-1": 406, "symmetry": "A′ (⊥ b)", "relative_intensity": 18, "raman_active": true, "kinetic_energy": "O 90%", "motion": "bends SeO₃ groups"}, {"frequency_cm-1": 451, "symmetry": "A′ (⊥ b)", "relative_intensity": 45, "raman_active": true, "kinetic_energy": "O 83%, Se 16%", "motion": "bends SeO₃ groups"}, {"frequency_cm-1": 464, "symmetry": "A″ (∥ b)", "relative_intensity": 51, "raman_active": true, "kinetic_energy": "O 96%"}, {"frequency_cm-1": 661, "symmetry": "A′ (⊥ b)", "relative_intensity": 100, "raman_active": true, "kinetic_energy": "O 83%, Se 17%", "motion": "stretches Se–O antisymmetrically"}, {"frequency_cm-1": 665, "symmetry": "A″ (∥ b)", "relative_intensity": 51, "raman_active": true, "kinetic_energy": "O 81%, Se 19%", "motion": "stretches Se–O antisymmetrically"}, {"frequency_cm-1": 714, "symmetry": "A′ (⊥ b)", "relative_intensity": 49, "raman_active": true, "kinetic_energy": "O 88%", "motion": "stretches Se–O"}]}, "ground_state": {"method": "r²SCAN", "program": "dft", "energy_above_hull_meV_per_atom": 116, "magnetic_order": "none"}, "notes_on_the_results": {"notes": ["The Born charges, as means over directions and each element's atoms, are 2.45 for Sr, −2.16 for O and −0.38 for Se. A line's dipole needn't follow from the mean Born charges, since their principal values run from 2.07 to 3.06 for Sr, from −3.19 to −1.30 for O and from −2.39 to 3.60 for Se."]}, "run_times": {"this_property": ["r²SCAN DFPT Γ-point phonons, permittivity and Born charges with their ground state (11 atoms, 60 k-points, further k-points of its own for the field's response): 40 s on 16 vCPUs (AMD EPYC)."]}}